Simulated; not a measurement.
{"formula": "Cs3Sm3PuS8", "space_group": "R-3m", "property": "effective masses", "method": {"name": "r²SCAN+rVV10 without spin–orbit coupling or phonons, as the bare bands' conductivity masses, averaged over each edge's carriers at 300 K", "program": "Our DFT code and BoltzTraP2 26.3.1", "known_error": "We have no test on magnets or on bands as narrow as its electrons', whose masses depend strongly on the functional, and whose real carriers often hop as small polarons."}, "notes": ["A carrier's mass is the harmonic mean over directions.", "The distance to the next band is the least at one k-point, among the states within 0.1 eV of the edge.", "The masses are averaged over magnetic domains.", "A density-of-states mass is that of one band with both spins which would hold as many carriers.", "Real 4f levels, which are left out, can lie within the gap, and then take the place of a band edge.", "The moments are held in their order, which a real crystal may have lost at 300 K. Another order, even of nearly the same energy, can halve or double a heavy mass.", "Values are capped at 50 mₑ. A heavier mass is only rough, and the interpolation's noise can make it far too light.", "In reality an actinide's 5f bands are much changed by spin–orbit coupling and by correlation, which are left out, so the figures for any edge that is made of them are only a rough guide.", "Coordinates of k are in the reciprocal axes of the conventional cell.", "The remaining notes are on the crystal's structure and ground state.", "Sm is calculated as trivalent, with its 4f electrons held in the core, so their moment and levels are left out. Its PAW file is pslibrary's, regenerated with an added f projector that was set by agreement with VASP.", "Sm's empty 4f level may really lie below the conduction band, and narrow the gap.", "A partly filled 5f shell has several states in r²SCAN, and a calculation can end in one that is up to 0.1 eV per atom above the lowest, with another gap and another ranking of the magnetic orders.", "r²SCAN puts the filled 5f levels of plutonium too high and the empty ones too low, so the real gap may be much wider than r²SCAN's.", "The ground state's values with spin–orbit coupling are our DFT code's without it, plus the changes that VASP finds in r²SCAN, since our DFT code can't add it with our PAW files that hold 4f electrons in the core.", "r²SCAN+rVV10 can choose the wrong magnetic order, or give one to a crystal that really has none."], "caution": "Some of these results are doubtful; see the notes after them.", "structure": {"cell": {"a": 8.191, "c": 24.43}, "sites": [["Cs", "9d", 0.5, 0, 0.5], ["Sm", "9e", 0.5, 0, 0], ["Pu", "3a", 0, 0, 0], ["S", "6c", 0, 0, 0.2717], ["S", "18h", 0.1612, 0.8388, 0.0598]], "relaxed_in": "r²SCAN+rVV10", "starting_structure": "a calculated one from the Alexandria database"}, "values": {"electron_mass_mₑ": 11, "electron_masses_by_direction_mₑ": {"in the ab plane": 7.3, "along c": "over 50"}, "electron_density_of_states_mass_mₑ": 6.5, "effective_density_of_conduction_states_at_300_K_per_cm3": 4.1e+20, "conduction_bottom_at": "zone-boundary point k = (0, 0.5, 1)", "distance_to_the_next_conduction_band_of_its_spin_eV": 0.09, "distance_to_the_conduction_bottom_of_the_other_spin_eV": 1.14, "hole_mass_mₑ": 1.8, "hole_masses_by_direction_mₑ": {"in the ab plane": 1.3, "along c": 10}, "hole_density_of_states_mass_mₑ": 1.9, "effective_density_of_valence_states_at_300_K_per_cm3": 6.8e+19, "valence_top_at": "Γ", "distance_to_the_next_valence_band_of_its_spin_eV": 0.0, "distance_to_the_valence_top_of_the_other_spin_eV": 0.42}, "ground_state": {"method": "r²SCAN+rVV10", "program": "our DFT code", "energy_above_hull_meV_per_atom": 14, "magnetic_order_without_4f_moments": "ferromagnetic", "kind_of_order_is_decided_in_this_method": false}, "notes_on_the_results": {"notes": ["Electrons, whose edge lies at the zone-boundary point k = (0, 0.5, 1): 7.29 mₑ in the ab plane and 200 along c, with a harmonic mean of 10.7. Their density-of-states mass, that of one band with both spins which would hold as many carriers as all their valleys do, is 6.49 mₑ. At the edge's own wavevector, the next band of its spin lies 0.16 eV higher. Among the states within 0.1 eV of the edge, that vertical distance falls to about 0.09 eV. The other spin's edge lies about 1.14 eV higher.", "The gap of these bands, 0.84 eV, is well under HSE06's, 1.96, so their edges may be other states than the real ones, or have other shapes.", "The remaining notes are on the crystal's structure and ground state.", "The ground state's moments on plutonium are the spins alone, without the orbital moments that spin–orbit coupling brings. The real moments on plutonium, and their order, may be quite different, or they may vanish.", "The magnetic order is undecided, since the lowest states are too close to rank with confidence.", "The gap depends on the order: in r²SCAN+rVV10 and on the same k-points, another state, with opposed spins and no net moment, has a gap that is 0.12 eV wider."]}, "run_times": {"this_property": ["Our DFT code, r²SCAN+rVV10 single point with band energies, 5 runs (15 atoms, 84 k-points, spin-polarised): from 2.2 min (bands at 39 k-points) to 3.9 min (bands at 283 k-points) on 16 vCPUs (Intel Xeon), summing to 14 min.", "BoltzTraP2, band interpolation and Boltzmann transport (15 atoms, 9 bands, 538 irreducible k-points): 4 s on 4 vCPUs (AMD EPYC).", "Together these used 3.8 vCPU-hours."]}}